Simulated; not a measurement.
{"formula": "Cs2HgSe2", "space_group": "Pbam", "property": "an insulator's quasiparticle gap, as photoemission measures it", "method": {"name": "a repeat of G₀W₀, starting from the crystal as relaxed in r²SCAN+rVV10", "program": "VASP 6.6.1", "settings": {"start": "r²SCAN"}, "as_run": ["G₀W₀ was repeated only on a coarser k-mesh and with the smaller bases, with no estimate of the repeat's own error. The corrections for finer meshes and for the largest basis are our DFT code's in both results, and are unchecked."], "by_quantity": ["band gap, least direct gap: G₀W₀ from r²SCAN"], "the_first_calculation_in_general": "One step of many-body perturbation theory corrects a starting functional's band edges for screened exchange and correlation. Excitons, phonons and spin–orbit coupling, which usually lower absorption edges, are left out. Started from r²SCAN it averaged 0.1 eV above 24 simple solids' measured gaps, and started from HSE06 0.3, scattering by 0.2. From r²SCAN, shallow filled d levels left gaps too narrow, by 1.4 eV in CuCl and 0.5 in ZnO, probably partly because our basis is incomplete. Our DFT code calculates the quasiparticle levels. Our own scripts extrapolate them in plane waves and k-points, interpolate the corrections onto the crystal's denser bands, and for heavy atoms may estimate spin–orbit coupling from its effect in r²SCAN."}, "caution": "Some of these results are doubtful; see the notes after them.", "structure": {"cell": {"a": 8.221, "b": 10.265, "c": 4.734}, "sites": [["Cs", "4g", 0.1057, 0.3314, 0], ["Hg", "2b", 0, 0, 0.5], ["Se", "4h", 0.2282, 0.5933, 0.5]], "relaxed_in": "r²SCAN+rVV10", "starting_structure": "a measured one from the Crystallography Open Database"}, "values": {"band_gap_by_G₀W₀_from_r²SCAN_in_eV": 3.78, "least_direct_gap_by_G₀W₀_from_r²SCAN_in_eV": 3.8, "excess_of_the_least_direct_gap_over_the_band_gap_by_G₀W₀_from_r²SCAN_in_eV": 0.03}, "notes_on_the_results": {"notes": ["VASP repeated G₀W₀ from r²SCAN on the ground state's structure, with its own PAW files, on 2 k-points. A band edge lies off that mesh, so the two codes are taken to differ there as they do on it. VASP also repeated the runs that extrapolate the basis, up to a cutoff of 165 eV in the screening, on a coarse mesh. The corrections for finer meshes and higher cutoffs are our DFT code's.", "Band gap by G₀W₀: 3.78 eV with VASP's runs in place of those of our DFT code, against 3.74 from our DFT code alone. The least direct gap is 3.80 eV, against 3.77.", "G₀W₀ was repeated only on a coarser k-mesh and with the smaller bases, with no estimate of the repeat's own error. The corrections for finer meshes and for the largest basis are our DFT code's in both results, and are unchecked."]}, "run_times": {"this_calculation": ["VASP, G₀W₀@r²SCAN quasiparticle energies with their ground state, 2 runs (10 atoms, 2 k-points): 11 min (992 bands, 100 eV screening cutoff) and 11 min (1,056 bands, 105 eV screening cutoff) on 16 vCPUs (Intel Xeon).", "VASP, G₀W₀@r²SCAN quasiparticle energies with their ground state (10 atoms, 2 k-points, 1,980 bands, 165 eV screening cutoff): 16 min on 60 vCPUs (Intel Xeon).", "Together these used 22 vCPU-hours."]}}